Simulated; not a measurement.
{"formula": "Cu6As4S9", "space_group": "P1", "property": "point defect", "of": {"defect": "N on S's site", "site": ["S", "1a", 0.2493, 0.4914, 1.0094]}, "method": {"name": "r²SCAN supercell at one k-point, searched from several starting structures in PBEsol, corrected for its size, and set against HSE06's band edges", "program": "VASP 6.6.1, with our DFT code for the band edges and the permittivity, and pydefect 0.10.1 for the correction", "known_error": "Twenty-four acceptors' levels were 0.26 eV from measured ones on average, and mostly too deep; formation energies were 0.5 eV off for Schottky and Frenkel pairs, nearly all in halides, and a like calculation of neutral oxygen vacancies was 0.8 eV off."}, "notes": ["N₂ is taken as no richer than at 1000 K and 1 bar, and all else is at 0 K.", "Only the nearest neighbours are listed, so longer bonds may be left out.", "The remaining notes are on the crystal's structure and ground state.", "r²SCAN puts Cu's and Ag's filled d levels too high, so such a compound's gap is typically 0.6 to 1.1 eV too narrow, and can close."], "caution": "Some of these results are doubtful; see the notes after them.", "values": {"host_band_gap_eV": 1.11, "stable_charges": [0, -1], "transition_levels": [{"charges": "0/-1", "above_valence_band_eV": 0.04, "below_conduction_band_eV": 1.07, "kind": "shallow acceptor"}], "formation_energy_with_fermi_level_at_valence_band_top_eV": {"0": 2.42, "-1": 2.45}, "formation_energy_with_fermi_level_in_mid_gap_eV": 1.9, "growth_for_these_energies": {"favours_the_defect": "most", "chemical_potentials_from_elements_at_0_K_eV": {"N": -1.03, "S": -0.34}, "in_equilibrium_with": ["the phases into which the crystal would decompose, in its place", "elemental As", "N₂ gas at 1000 K and 1 bar", "solid As₄S₄ from the Materials Project"]}}, "structure": {"cell": {"a": 9.078, "b": 9.07, "c": 9.829, "alpha": 90.11, "beta": 107.75, "gamma": 109.44}, "sites": [["Cu", "1a", 0, 0, 0], ["Cu", "1a", 0.0441, 0.3502, 0.8063], ["Cu", "1a", 0.1327, 0.0503, 0.3971], ["Cu", "1a", 0.3369, 0.4508, 0.5994], ["Cu", "1a", 0.378, 0.7764, 0.4043], ["Cu", "1a", 0.4468, 0.143, 0.1904], ["Cu", "1a", 0.4979, 0.4978, 0.9969], ["Cu", "1a", 0.5759, 0.1692, 0.6014], ["Cu", "1a", 0.647, 0.5259, 0.3848], ["Cu", "1a", 0.6911, 0.9051, 0.1918], ["Cu", "1a", 0.8043, 0.5962, 0.8066], ["Cu", "1a", 0.8518, 0.9369, 0.6099], ["As", "1a", 0.091, 0.6983, 0.6134], ["As", "1a", 0.1764, 0.3894, 0.2177], ["As", "1a", 0.2558, 0.7536, 0.999], ["As", "1a", 0.2811, 0.0657, 0.7817], ["As", "1a", 0.5095, 0.8319, 0.7843], ["As", "1a", 0.756, 0.2549, 1.0007], ["As", "1a", 0.8713, 0.2854, 0.3738], ["As", "1a", 0.9286, 0.6106, 0.2052], ["S", "1a", 0.054, 0.1022, 0.8004], ["S", "1a", 0.0816, 0.4387, 0.5982], ["S", "1a", 0.1313, 0.7963, 0.3941], ["S", "1a", 0.2015, 0.1509, 0.2019], ["S", "1a", 0.2493, 0.4914, 1.0094], ["S", "1a", 0.3359, 0.1976, 0.6002], ["S", "1a", 0.4014, 0.5328, 0.3963], ["S", "1a", 0.4363, 0.8856, 0.2058], ["S", "1a", 0.4889, 0.2433, 0.9887], ["S", "1a", 0.549, 0.5988, 0.7955], ["S", "1a", 0.5932, 0.9258, 0.5995], ["S", "1a", 0.6343, 0.2735, 0.4048], ["S", "1a", 0.6999, 0.6543, 0.1972], ["S", "1a", 0.7409, 0.9893, 0.9866], ["S", "1a", 0.7831, 0.3352, 0.7942], ["S", "1a", 0.8367, 0.6815, 0.5946], ["S", "1a", 0.8799, 0.0429, 0.4027], ["S", "1a", 0.9964, 0.7473, 0.0107]], "relaxed_in": "r²SCAN", "starting_structure": "a measured one from the Crystallography Open Database"}, "ground_state": {"method": "r²SCAN", "program": "our DFT code", "energy_above_hull_meV_per_atom": 32, "magnetic_order": "none"}, "notes_on_the_results": {"notes": ["Charges from +1 to −1 were calculated, in a supercell of 76 atoms whose images lie 10.5 Å apart. There, at one mean-value k-point, away from Γ, VASP relaxed ten defect structures with PBEsol, and then, with r²SCAN, the best at each charge that the defect held. A relaxation stops, often at its first step in the second functional, once it is predicted to gain under 4 meV more in the first or 8 meV in the second, and that gain is counted. One that runs out of steps may have up to 50 meV left. The size correction (after Kumagai and Oba) uses a static permittivity of 13.0 to 15.3 by axis, from our DFT code's perturbation theory with r²SCAN. That functional gives this crystal a direct gap of only 0.52 eV, so the permittivity is a rough one, from a coarse k-mesh that avoids the points of high symmetry. Of three sites it is on the one that is lowest at a charge of −1, by 0.52 and 0.58 eV in PBEsol. Its other charges were started only there, and on another site its levels may differ. Of the 18 sites that S has, only three were calculated.", "Aligned by the mean electrostatic potential, HSE06's valence-band top lies 0.54 eV below r²SCAN's, and its conduction-band bottom 0.07 eV above r²SCAN's, whose gap is 0.50 eV with the supercell's settings. Unless it is said below, a deep level stays put while those edges move, so its depth changes by that edge's shift.", "The level (0/−1) is shallow: no deeper state of its hole was found by a search that began in PBEsol, and a hydrogen-like model with a calculated band mass of 0.54 free-electron masses binds it by roughly 0.036 eV.", "At a charge of −1, it has 2 As at 1.86 to 1.92 Å and 2 Cu at 2.02 to 2.08 Å, where S had 2 Cu at 2.28 Å and 2 As at 2.36 to 2.43 Å.", "These energies put the crystal 32 meV per atom above its competing phases of other formulas, so it is taken as level with them, which narrows the chemical potentials' range or fixes them."]}, "run_times": {"this_property": ["Our DFT code, r²SCAN single point (38 atoms, 18 k-points): 11 s on 16 vCPUs (AMD EPYC).", "Our DFT code, HSE06 single point with band energies (38 atoms, 12 k-points, bands at 3 k-points): 6.2 min on 32 vCPUs (AMD EPYC).", "Our DFT code, r²SCAN single point with band energies (38 atoms, 36 k-points, bands at 4 k-points): 49 s on 16 vCPUs (AMD EPYC).", "Our DFT code, r²SCAN DFPT permittivity and Born charges with their ground state (38 atoms, 12 k-points): 25 min on 16 vCPUs (AMD EPYC).", "Our DFT code, r²SCAN DFPT Γ-point phonons with their ground state (38 atoms, 12 k-points): 8.3 min on 16 vCPUs (AMD EPYC).", "pydefect, finite-size charge corrections, 9 runs: 2 to 3 s each on 4 vCPUs (AMD EPYC), summing to 20 s.", "Its runs, timed or not, include those on the perfect crystal, and any on an element, but not those behind its hull of competing phases."]}}